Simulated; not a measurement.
{"formula": "Hf2CuAl3", "space_group": "R-3m", "property": "magnetic ground state among collinear orders", "method": {"name": "r²SCAN", "program": "dft", "known_error": "On metals with no moment on V to Ni or in an f shell in our tests, it told rightly whether a magnet has a net moment or is an antiferromagnet in 4 of 7, gave moments to 7 of 18 that have no magnetic order, and made weak magnets' moments several times too large. Its competing phases and elements may have used any of our builds. Put on one zero, their energies agreed within 0.13 meV per atom in nine of ten, but about one magnetic run in fifty ended in another state."}, "notes": ["The moments are spins alone, and a site's is that within a sphere whose radius is about 0.4 of its atom's shortest bond.", "The values with spin–orbit coupling rest on a further run, with no atom moved and the spins started along c. All the others leave it out."], "caution": "Some of these results are doubtful; see the notes after them.", "structure": {"cell": {"a": 5.243, "c": 12.404}, "sites": [["Hf", "6c", 0, 0, 0.3752], ["Cu", "3a", 0, 0, 0], ["Al", "9d", 0.5, 0, 0.5]], "relaxed_in": "r²SCAN", "starting_structure": "a calculated one from the Materials Project"}, "values": {"magnetic_order": "ferromagnetic", "kind_of_order_is_decided_in_this_method": false, "net_moment_μB_per_formula_unit": 0.61, "magnetisation_T": 0.073, "site_moments_μB": {"Hf": 0.18}, "spin_polarisation_at_fermi_level_percent": -17, "with_spin_orbit": {"net_spin_moment_μB_per_formula_unit": 0.44}, "without_it_on_the_same_k_points": {"net_spin_moment_μB_per_formula_unit": 0.45}, "list_of_orders": [{"order": "parallel spins", "energy_meV_per_magnetic_atom": 0}, {"order": "no moments", "energy_meV_per_magnetic_atom": 4.7}]}, "ground_state": {"method": "r²SCAN", "program": "dft", "energy_above_hull_meV_per_atom": 0}, "notes_on_the_results": {"notes": ["By their coarse meshes of k-points, the list's energies can be several meV off.", "The polarisation is averaged over about 0.1 eV, and is negative since it favours the minority spin.", "The magnetic order is undecided, since the lowest states are too close to rank with confidence. One of them has no moments, and the values are for another. DFT often gives a metal weak moments that the real one lacks, so this one's may not be real.", "No state is clearly lower than this one, of those found from nine collinear starts. The list's distances and energies, per Hf, are from rougher runs with fewer k-points, on the structure relaxed from parallel spins. With the full k-points, and relaxed only where that promised a gain, the best other state lies 3.2 meV per Hf higher. One rougher run, whose opposed spins are slight within the atomic spheres, ended 3.1 meV per Hf above parallel spins, and isn't counted among the other states.", "Its states at the Fermi level have no value with spin–orbit coupling, since the ground state and the further runs with it and without it don't all have the same net moment, which may or may not be the coupling's doing."]}}